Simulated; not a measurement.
{"formula": "TlHgAs3S6", "space_group": "P2_1/c", "property": "orbital make-up of the electronic states", "method": {"name": "r²SCAN, with Löwdin's projections of the states", "program": "our DFT code", "known_error": "In our tests on 61 crystals, our DFT code and VASP agreed within 0.05 eV on a centre and 1 point on a share nine times in ten, but another choice of orbitals often changes a share by 10 to 60% of itself, and typically moves a centre by 0.1 eV, or by 0.3 for an early metal's d and 0.7 for a metal's p."}, "notes": ["Our DFT code projects the states on free atoms' orbitals, made orthogonal by Löwdin's method, and our own script averages over energy, so counts and shares are approximate.", "A shell's centre is the mean energy of the middle 80% of its filled states, over all its element's atoms, and its marks are the means around their 10% and 90% points. Its count includes its share of the bonds, so a formally empty shell has one too.", "Energies are from the valence-band top, and states are counted down to −17 eV. A shell may have gaps between its marks, so its centre is a mean and needn't be a level. Weight in a distant band can pull a mark far out, and the centre too.", "The shares of the highest filled and the lowest empty state are means over any states that are degenerate with them. Those within 0.3 eV can differ, since a flatter band nearby can outweigh that state.", "The rest of the states lies in shells that aren't named, such as most elements' outer s, or in no orbital, as between the atoms. Most metals' empty p shells aren't projected on, so their neighbours' counts and shares take in part of that weight.", "These states are calculated without spin–orbit coupling, which would split Hg 5d and Tl 6p.", "The remaining notes are on the crystal's structure and ground state.", "The gap in r²SCAN is typically 20 to 30% too narrow, by our tests."], "caution": "The crystal's structure or ground state is in some doubt; see the notes after the results.", "values": {"filled_shells": {"Tl 6s": {"electrons_per_atom": 2.0, "centre_eV": -4.09, "lower_mark_eV": -5.5, "upper_mark_eV": -1.1}, "Tl 6p": {"electrons_per_atom": 0.9, "centre_eV": null, "lower_mark_eV": null, "upper_mark_eV": -0.8}, "Hg 5d": {"electrons_per_atom": 9.9, "centre_eV": -6.36, "lower_mark_eV": -6.9, "upper_mark_eV": -5.3}, "As 4s": {"electrons_per_atom": 1.8, "centre_eV": -10.43, "lower_mark_eV": -15.2, "upper_mark_eV": -2.7}, "As 4p": {"electrons_per_atom": 2.8, "centre_eV": null, "lower_mark_eV": null, "upper_mark_eV": -1.4}, "S 3p": {"electrons_per_atom": 4.5, "centre_eV": -2.51, "lower_mark_eV": -6.3, "upper_mark_eV": -0.5}}, "shares_within_0.3_eV_of_the_valence_band_top_percent": {"S 3p": 80, "As 4p": 8, "As 4s": 5, "Hg 5d": 2, "Tl 6s": 1, "Tl 6p": 1, "the rest": 2}, "shares_within_0.3_eV_of_the_conduction_band_bottom_percent": {"As 4p": 37, "S 3p": 30, "Tl 6p": 12, "As 4s": 5, "the rest": 15}, "shares_of_the_highest_filled_state_percent": {"S 3p": 81, "As 4p": 7, "Hg 5d": 5, "As 4s": 4, "Tl 6p": 1, "the rest": 3}, "shares_of_the_lowest_empty_state_percent": {"As 4p": 39, "S 3p": 27, "Tl 6p": 14, "As 4s": 5, "the rest": 15}}, "structure": {"cell": {"a": 6.103, "b": 11.759, "c": 17.183, "beta": 109.79}, "sites": [["Tl", "4e", 0.0689, 0.1157, 0.1912], ["Hg", "4e", 0.1805, 0.5986, 0.0973], ["As", "4e", 0.3123, 0.1661, 0.9176], ["As", "4e", 0.4061, 0.633, 0.931], ["As", "4e", 0.4477, 0.1308, 0.7466], ["S", "4e", 0.063, 0.6402, 0.9513], ["S", "4e", 0.2232, 0.6415, 0.7892], ["S", "4e", 0.2478, 0.1555, 0.3814], ["S", "4e", 0.3489, 0.636, 0.6169], ["S", "4e", 0.3698, 0.5565, 0.2419], ["S", "4e", 0.493, 0.1776, 0.0568]], "relaxed_in": "r²SCAN", "starting_structure": "a measured one from the Crystallography Open Database"}, "ground_state": {"method": "r²SCAN", "program": "our DFT code", "energy_above_hull_meV_per_atom": 0, "magnetic_order": "none"}, "notes_on_the_results": {"notes": ["Part of Tl 6p lies far down, among the s bands, which pull its lower mark down to −13.9 eV, and can pull its centre too, which comes out at −4.06 eV, so neither is given as a value.", "Part of As 4p lies far down, among the s bands, which pull its lower mark down to −12.3 eV, and can pull its centre too, which comes out at −4.51 eV, so neither is given as a value.", "The remaining notes are on the crystal's structure and ground state.", "Its volume ends 7% larger than in the measured structure from which it began, which is beyond the usual error."]}, "run_times": {"this_property": ["Our DFT code, r²SCAN single point with density of states (44 atoms, 36 k-points, 180-point k-mesh for the density of states): 3.5 min on 16 vCPUs (AMD EPYC)."]}}